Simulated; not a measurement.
{"formula": "DyBi2O4Cl", "space_group": "P4/mmm", "property": "dielectric response", "method": {"name": "r²SCAN perturbation theory, at 0 K", "program": "our DFT code", "known_error": "In our tests of r²SCAN on salts of Pb or Bi, without spin–orbit coupling, the static permittivity was typically 17% from the measured one and up to 68% (12 crystals), and no electronic permittivity under 10 was compared with a measurement, but no tested crystal had 4f in the core."}, "notes": ["The indices and the reflectance, at normal incidence, hold well below the gap and above the vibrations, and the polarisability is by Clausius and Mossotti's relation. A single permittivity is a mean over directions, and the single index and the reflectance follow from the mean electronic permittivity. The principal indices are listed lowest first, and the birefringence is their spread.", "Tensors have x along a and y in the plane of a and b, and a Born tensor is that of the atom at its site's listed position, with a row for each direction of the field.", "The listed frequencies are harmonic, at Γ and transverse, with each degenerate set given once. Stability away from Γ wasn't calculated.", "The remaining notes are on the crystal's structure and ground state.", "Dy is calculated as trivalent, with its 4f electrons held in the core, so their moment and levels are left out. Its PAW file is pslibrary's, regenerated with an added f projector that was set by agreement with VASP.", "The gap in r²SCAN is typically 20 to 30% too narrow, by our tests.", "With spin–orbit coupling a gap in r²SCAN is usually too narrow, so it needn't be nearer the real one than the gap without.", "The ground state's values with spin–orbit coupling are our DFT code's without it, plus the changes that VASP finds in r²SCAN, since our DFT code can't add it with our PAW files that hold 4f electrons in the core."], "caution": "The crystal's structure or ground state is in some doubt; see the notes after the results.", "structure": {"cell": {"a": 3.858, "c": 8.976}, "sites": [["Dy", "1a", 0, 0, 0], ["Bi", "2h", 0.5, 0.5, 0.2771], ["O", "4i", 0, 0.5, 0.1534], ["Cl", "1b", 0, 0, 0.5]], "relaxed_in": "r²SCAN", "starting_structure": "a measured one from the Crystallography Open Database"}, "values": {"static_permittivity": 24.2, "electronic_permittivity": 5.09, "ionic_permittivity": 19.1, "refractive_index": 2.26, "principal_refractive_indices": [2.157, 2.303, 2.303], "birefringence": 0.146, "reflectance_below_the_gap": 0.149, "electronic_polarisability_Å3_per_formula_unit": 18.4, "static_permittivity_tensor": [[28.2, 0, 0], [0, 28.2, 0], [0, 0, 16.3]], "electronic_permittivity_tensor": [[5.3, 0, 0], [0, 5.3, 0], [0, 0, 4.65]], "born_charges_e": [{"site": "Dy", "mean": 4.13, "tensor": [[3.71, 0, 0], [0, 3.71, 0], [0, 0, 4.98]]}, {"site": "Bi", "mean": 4.21, "tensor": [[4.98, 0, 0], [0, 4.98, 0], [0, 0, 2.69]]}, {"site": "O", "mean": -2.68, "tensor": [[-3.74, 0, 0], [0, -2.15, 0], [0, 0, -2.13]]}, {"site": "Cl", "mean": -1.86, "tensor": [[-1.87, 0, 0], [0, -1.87, 0], [0, 0, -1.84]]}], "infrared_active_frequencies_cm-1": [94, 107, 109, 199, 277, 430, 470], "permittivity_that_each_adds": [8.04, 3.11, 0.01, 0.0, 6.83, 0.77, 0.37], "other_optical_frequencies_cm-1": [58, 126, 284, 316, 439, 473, 552], "highest_polar_longitudinal_frequency_cm-1": 551}, "ground_state": {"method": "r²SCAN", "program": "our DFT code", "energy_above_hull_meV_per_atom": 0, "magnetic_order_without_4f_moments": "none"}, "notes_on_the_results": {"notes": ["Of the 19.1 that the ions add to the mean permittivity, 8.04 comes from the vibration at 94 cm⁻¹ (kinetic energy 82% Cl and 15% Bi), 6.83 from that at 277 cm⁻¹ (89% O) and 3.11 from that at 107 cm⁻¹ (86% Cl and 13% Dy). The polar vibrations' mean frequency, weighted by what each adds and taken over inverse squares, is 122 cm⁻¹.", "The lowest optical vibration's kinetic energy is 96% Bi, and the highest one's 96% O.", "The structure's symmetry forbids piezoelectricity.", "The remaining notes are on the crystal's structure and ground state.", "The ground state's band edges weren't searched for again with spin–orbit coupling, so its gap with that may be too wide."]}, "run_times": {"this_property": ["Our DFT code, r²SCAN DFPT Γ-point phonons, permittivity and Born charges with their ground state (8 atoms, 100 k-points, 400-point k-mesh for the field's response in a reduced basis, 1,176-point k-mesh for the sum of the electric susceptibility): 96 s on 16 vCPUs (AMD EPYC)."]}}